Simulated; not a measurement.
{"step": "CH3OH* → CH3* + OH*", "covered_by": "C6H6*, 2 in the cell, or 1.2 a nm²", "abbreviations": {"C6H6": "benzene, C6H6"}, "face": "Mo(321)", "about": "Part of a network of reactions for the thermal atomic layer deposition of Mo on itself. The slab was cut from the crystal at rev-vdW-DF2's lattice (a = 3.149 Å), and is 8.2 Å thick, with its lowest 45% of atoms held. It has narrow (110) terraces, between close-packed steps. In rev-vdW-DF2's tests of this slab with Cl, CO and an adatom, a finer k-mesh than the energies' moved an energy of adsorption by up to 0.02 eV (0.9%), a wider cell (where the site was the same) by 0.010 eV (0.5%), and more held layers by 0.007 eV (0.4%), where the percentages are of those energies' mean size.", "method": "Plane-wave PAW DFT in our DFT code. rev-vdW-DF2 made the structures and vibrations, from starts that learned potentials proposed, and r²SCAN+rVV10, optB88-vdW and RPBE are single points on those structures. optB88-vdW is close kin to rev-vdW-DF2, so their agreement shows little. RPBE has no dispersion, so it binds large fragments too weakly, to the slab and to each other. A star marks what is adsorbed. Energies are electronic, with no zero-point energy unless they say so. PET-MAD ran with D3 dispersion. The slab is Mo99, with its lowest 45 atoms held, in a cell of 1.67 nm² by 25 Å, with a dipole correction. Its k-mesh is 2×2 shifted for structures and 2×2 shifted for energies, which are extrapolated from a Gaussian smearing of 0.2 eV. Each energy had a search for lower electronic states. rev-vdW-DF2's also tested for a magnet, and the other methods have spin only where it found one. In a bond or a structure the slab's atoms are marked (s) and the layer's (l), and z is from the slab's highest atom under the layer alone. Atoms count as bonded within 1.22 times the sum of their covalent radii plus 0.1 Å, and hollows of different stacking aren't told apart. Wavenumbers are with the slab held still, so by the reduced mass the stretch of a bond to one of its atoms is too low, by up to about half where that atom is much the lighter. The layer is held still too, so the stretch of a heavy atom's bond to one of its light atoms can be several times too low. The layer's copies are spectators, and whatever the equation names is added to them. Every structure has that same count, which stay whole on the slab but are arranged anew, and its energy is taken against the layer alone, as its own search arranged it, which needn't be the lowest way. What is added can squeeze the spectators into the rest of a small cell, which can cost more than on a wide face at this coverage. Only a metal atom that is added, bare or in a complex, may bond to spectators, and not if one of its ligands is their like. Any other bond to one counts as another species, and so as another step. Whether such a layer would form, or last at a process's temperature, isn't tested here. Each reactant and product is at its lowest found, in a cell of its own with the whole layer.", "the_layer_alone_in_rev-vdW-DF2": {"copies_by_their_bonds": {"C to 1 Mo (×2); C to 2 Mo (×4)": 2}}, "search": "The learned potential PET-MAD began 18 scans and 40 guesses with the bonds half made, tried tops in 112 further arrangements of the spectators, and refined the lowest. DFT tried 3 of its lowest paths, and a lower one may exist. Moves between sites, of the spectators too, are taken to be faster than the step.", "known_errors": ["Against 15 barriers of small molecules on Ru, Rh, Ir and NiAl, derived from measurements (three are those of functionals that match molecular beams, one of them RPBE), the mean absolute error was 0.41 eV (46% of the mean size) in rev-vdW-DF2, 0.50 (55%) in r²SCAN+rVV10, 0.35 (39%) in optB88-vdW and 0.16 (18%) in RPBE. On average rev-vdW-DF2 put the 7 from the gas 0.56 eV (77%) too low, the 5 splittings on the surface 0.29 eV (31%) too low and the 3 recombinations 0.28 eV (22%) too high. In rev-vdW-DF2, 29 differences between them of over 0.2 eV (0.87 on average) were 58% off, and 86% had the right sign. So rev-vdW-DF2 missed our pass mark (0.2 eV and 25%, with differences under 50% off and 85% right in sign). RPBE met it. Trends between faces are barely tested. No measured case had a halogen, a precursor or a large ligand, or was on Mo or a silicide.", "That check is of clean faces. Among spectators only two values were checked, water's binding among O on Ru and CO's barrier to burning among O on Rh (with 0.44 of a layer, against the measured 0.5), and the mean absolute error was 0.18 eV (20% of the mean size) in rev-vdW-DF2, 0.33 (37%) in r²SCAN+rVV10, 0.18 (21%) in optB88-vdW and 0.27 (30%) in RPBE. These are too few for a pass.", "A lower arrangement may exist. A fragment that is no step's reactant has seldom had such a start.", "Of 161 random states and tops on covered faces, a search twice as long from another seed found one lower by over 0.1 eV for 29 (18%), by 1.12 eV at most, and only a higher one for 25. It found one for 1 of the 2 that had none.", "In 14 random cases with no spin in the narrower cells, VASP's r²SCAN+rVV10 gave the saddles' heights over their two ends within 0.008 eV of this program's on average (1.0% of their mean size), and 0.04 eV at worst."], "outcome": "The top is a saddle that was converged on DFT's forces, with a negative curvature along its mode. DFT relaxations from its two sides gave the structures before and after it. Those could stop at 0.05 eV/Å, so either may be a shelf and no true minimum.", "top_above_the_reactants_eV": {"covered": {"rev-vdW-DF2": 0.79, "r²SCAN+rVV10": 0.74, "optB88-vdW": 0.74, "RPBE": 0.79, "range": "0.05 eV, 7% of their mean size (0.05 eV without RPBE)"}, "clean": {"rev-vdW-DF2": 0.79, "r²SCAN+rVV10": 0.77, "optB88-vdW": 0.72, "RPBE": 0.74}}, "top_above_the_free_molecule_eV": {"covered": {"rev-vdW-DF2": -0.19, "r²SCAN+rVV10": -0.34, "optB88-vdW": -0.28, "RPBE": 0.41, "range": "0.75 eV, 246% of their mean size (0.15 eV without RPBE)", "signs": "differ, but only by RPBE's"}, "clean": {"rev-vdW-DF2": -0.25, "r²SCAN+rVV10": -0.43, "optB88-vdW": -0.32, "RPBE": 0.29}}, "top_above_the_products_eV": {"covered": {"rev-vdW-DF2": 3.03, "r²SCAN+rVV10": 3.26, "optB88-vdW": 2.99, "RPBE": 2.9, "range": "0.36 eV, 12% of their mean size (0.27 eV without RPBE)"}, "clean": {"rev-vdW-DF2": 3.09, "r²SCAN+rVV10": 3.31, "optB88-vdW": 3.03, "RPBE": 3.0}}, "reaction_energy_eV": {"covered": {"rev-vdW-DF2": -2.24, "r²SCAN+rVV10": -2.52, "optB88-vdW": -2.24, "RPBE": -2.11, "range": "0.41 eV, 18% of their mean size (0.28 eV without RPBE)", "signs": "agree"}, "clean": {"rev-vdW-DF2": -2.3, "r²SCAN+rVV10": -2.55, "optB88-vdW": -2.31, "RPBE": -2.26}}, "rise_of_the_top_from_the_clean_face_eV": {"rev-vdW-DF2": 0.06, "r²SCAN+rVV10": 0.09, "optB88-vdW": 0.04, "RPBE": 0.12, "range": "0.08 eV, of values near zero (0.05 eV without RPBE)", "signs": "agree"}, "rates": {"about": "By transition-state theory, at kT/h over the highest in free energy of the top and the two sides, with no tunnelling, diffusion or count of equivalent paths. Where two fragments meet, a constant is per site, and is to be multiplied by both coverages. The adsorbate's atoms vibrate harmonically on a rigid slab, with imaginary modes and those under 50 cm⁻¹ raised to that, which understates the entropy of what is loosely bound. They leave out the layer's own vibrations and the entropy of its arrangements.", "°C": [200, 300, 400], "forward": {"rev-vdW-DF2_zero_point_change_to_the_top_eV": -0.13, "rev-vdW-DF2_prefactor_over_the_top_at_300_°C_per_s": "3.1e+13", "log10_rate_constant_per_s": {"rev-vdW-DF2": [6.4, 7.7, 8.7], "r²SCAN+rVV10": [6.9, 8.1, 9.0], "optB88-vdW": [6.8, 8.1, 9.0], "RPBE": [6.3, 7.7, 8.6], "range": [0.6, 0.4, 0.4], "range_without_RPBE": [0.5, 0.4, 0.3]}}, "backward": {"rev-vdW-DF2_zero_point_change_to_the_top_eV": 0.01, "rev-vdW-DF2_prefactor_over_the_top_at_300_°C_per_s": "1.0e+14", "log10_rate_constant_per_s": {"rev-vdW-DF2": [-18.4, -12.7, -8.7], "r²SCAN+rVV10": [-20.9, -14.7, -10.4], "optB88-vdW": [-18.0, -12.3, -8.4], "RPBE": [-17.1, -11.6, -7.7], "range": [3.8, 3.1, 2.7], "range_without_RPBE": [2.9, 2.4, 2.0]}}, "from_the_gas": {"about": "Of an ideal gas that is trapped at every collision, and then either leaves or takes this step, on 15 sites a nm². It assumes a free way to where the path begins, which may be a ready hole in the layer, so the real chance may be orders of magnitude lower.", "collisions_per_site_and_s_at_10_Pa": [14000.0, 13000.0, 12000.0], "log10_chance_per_collision_if_the_way_in_is_free": {"rev-vdW-DF2": [-0.3, -0.4, -0.6], "r²SCAN+rVV10": [0.0, 0.0, -0.1], "optB88-vdW": [0.0, -0.1, -0.2], "RPBE": [-6.4, -5.6, -5.0], "range": [6.4, 5.6, 4.9], "range_without_RPBE": [0.3, 0.4, 0.5]}}}, "in_rev-vdW-DF2": {"apart": {"CH3OH*": "O to 1 Mo", "CH3*": "C to 2 Mo", "OH*": "O to 2 Mo"}, "along_the_path": {"before": {"eV_against_the_top_on_the_structures_mesh": -0.69, "parting_C1–O5_Å": 1.47, "bonded": "O to 2 Mo"}, "top": {"eV_against_the_top_on_the_structures_mesh": 0.0, "parting_C1–O5_Å": 1.99, "bonded": "O to 2 Mo"}, "after": {"eV_against_the_top_on_the_structures_mesh": -2.72, "parting_C1–O5_Å": 4.32, "bonded": "C to 3 Mo; O to 2 Mo"}}, "at_the_top": {"bonds_to_the_slab_Å": {"O5–Mo(s)": [2.19, 2.21]}, "own_bonds_Å": {"C1–H2": 1.09, "C1–H3": 1.09, "C1–H4": 1.09, "O5–H6": 0.98}, "bader_charge_e": -0.36, "bader_charges_e": {"C1": 0.03, "H2": 0.03, "H3": 0.05, "H4": 0.06, "O5": -1.09, "H6": 0.55}, "work_function_eV": {"the_layer_alone": 3.82, "with_it": 3.54}, "moment_of_the_cell_μB": 0.45, "wavenumbers_cm-1": "501i 66i 58 65 144 250 334 598 626 681 746 959 1355 1367 3000 3171 3174 3567", "to_the_nearest_spectators_Å": ["H3–H(l) 3.11", "H4–H(l) 3.21"], "structure_Å": "C1 0.00 0.00 2.75; H2 0.21 -0.32 3.76; H3 -1.03 -0.07 2.39; H4 0.61 0.79 2.32; O5 0.73 -1.48 1.64; H6 1.11 -2.10 2.30; Mo(s) -0.37 -2.43 -0.03; Mo(s) 2.06 -1.05 -0.05; H(l) -4.09 -0.27 1.93; H(l) 1.37 3.90 2.03"}}, "notes": ["Some of the clean face's values are from a cell of another width."], "doubts": ["The barrier to getting through the layer from the gas has no estimate here, and may be what limits this step."], "run_times": ["a search for a fragment's layers with the learned potential PET-MAD (207 atoms): 6,317 s on 16 vCPUs (AMD EPYC).", "anneals by molecular dynamics, and relaxations with a learned potential, and not DFT (123 atoms): 147 s on one shared H100.", "relaxations with a learned potential, and not DFT (123 atoms): 2 s on one shared H100.", "rev-vdW-DF2 relaxation of a slab in our DFT code, 4 runs (123 atoms): 201 to 451 s each on 16 vCPUs (AMD EPYC).", "rev-vdW-DF2 single point on a slab in our DFT code, with a search for lower electronic states, 5 runs (123 to 129 atoms): 87 to 1,463 s each on 16 vCPUs (AMD EPYC, Intel Xeon).", "a search for a fragment's poses with the learned potential PET-MAD (105 atoms): 168 s on 16 vCPUs (Intel Xeon).", "a search for a step's saddles with the learned potential PET-MAD, 2 runs (105 to 129 atoms): 1,672 to 1,887 s each on 16 vCPUs (AMD EPYC, Intel Xeon).", "a search for a fragment's poses among spectators with the learned potential PET-MAD (129 atoms): 468 s on 16 vCPUs (AMD EPYC).", "rev-vdW-DF2 search for a saddle and its ends in our DFT code, with the learned potential PET-MAD choosing the steps, 2 runs (129 atoms): 3,817 to 3,972 s each on 16 vCPUs (Intel Xeon).", "r²SCAN+rVV10 single point on a slab in our DFT code, with a search for lower electronic states, 2 runs (123 to 129 atoms): 324 to 10,124 s each on 16 vCPUs (Intel Xeon).", "optB88-vdW single point on a slab in our DFT code, with a search for lower electronic states, 3 runs (123 to 129 atoms): 144 to 1,248 s each on 16 vCPUs (Intel Xeon).", "RPBE single point on a slab in our DFT code, with a search for lower electronic states, 3 runs (123 to 129 atoms): 43 to 938 s each on 16 vCPUs (AMD EPYC, Intel Xeon).", "a single point in our DFT code, with no result as it passed its time limit: 10,804 s on 16 vCPUs (Intel Xeon).", "r²SCAN+rVV10 single point on a slab in our DFT code, with a search for lower electronic states (129 atoms): 5,260 s on 32 vCPUs (AMD EPYC).", "rev-vdW-DF2 force constants of an adsorbate by finite differences in our DFT code, 2 runs (129 atoms): 2,860 to 6,108 s each on 16 vCPUs (Intel Xeon)."]}